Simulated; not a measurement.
{"formula": "TaCl4", "space_group": "C2/m", "property": "relaxed structure and ground state", "method": {"name": "PBE+D3", "program": "dft", "in_general": "The crystal is relaxed with density functional theory in a plane-wave PAW code, using PBE+D3, with spin. That is PBE, a GGA functional, with the D3(BJ) correction for dispersion forces. DFT starts from a learned potential's guess (PET-MAD or PET-OMat) where that lies near the starting structure, and from the starting structure too where the guess goes far. A few collinear magnetic orders are tried wherever a moment survives, and the relaxation keeps the starting symmetry unless such an order lowers it. All this is at 0 K, for perfectly ordered crystals, without zero-point energy, spin–orbit coupling or a Hubbard U."}, "values": {"volume_Å3_per_atom": 24.71, "density_g_per_cm3": 4.34, "formation_energy_eV_per_atom": -1.429, "band_gap_eV": 1.09, "least_direct_gap_eV": 1.16, "magnetic_order": "none"}, "structure": {"cell": {"a": 11.859, "b": 6.773, "c": 8.23, "beta": 131.62}, "sites": [["Ta", "4g", 0, 0.2195, 0], ["Cl", "4i", 0.215, 0, 0.1797], ["Cl", "4i", 0.3131, 0, 0.8434], ["Cl", "8j", 0.0291, 0.2447, 0.306]], "relaxed_in": "PBE+D3", "starting_structure": "a measured one from the Crystallography Open Database", "before_relaxation": {"space_group": "C2/m", "cell": {"a": 11.898, "b": 6.775, "c": 8.145, "beta": 131.53}, "sites": [["Ta", "4g", 0, 0.2203, 0], ["Cl", "4i", 0.2129, 0, 0.1855], ["Cl", "4i", 0.3129, 0, 0.8363], ["Cl", "8j", 0.023, 0.2438, 0.3017]]}}, "measured": ["Measured at an unlisted temperature: a = 11.898 Å, b = 6.775 Å, c = 8.145 Å and β = 131.53° (Zeitschrift für Kristallographie 211, 818, 1996; COD 8103875). The relaxed volume is 0.5% larger. In the measured cell, the relaxed fractional coordinates put every atom within 0.07 Å of its measured place."], "notes_on_the_results": {"notes": ["Relaxed TaCl₄: space group C2/m, 10 atoms in the primitive cell, 24.71 Å³ per atom, 4.34 g/cm³", "Neighbours: Ta has 6 Cl (2 at 2.31, 2 at 2.43 and 2 at 2.53 Å) and 1 Ta at 2.97 Å [TaCl₆ octahedron, angles 83 to 104°]. Cl1 has 2 Ta at 2.43 Å (76° apart). Cl2 has 2 Ta at 2.53 Å (97° apart). Cl3 has 1 Ta at 2.31 Å.", "The strongest bonds, judged by their lengths, form chains, and the shortest contact between those is Cl–Cl at 3.58 Å.", "Formation energy: −1.429 eV per atom, from bcc Ta (space group Im-3m) and Cl₂ molecules.", "Magnetism: no moments. No lower state came from starting with parallel or opposed spins.", "Band gap (PBE+D3): 1.09 eV, indirect, from a point near k = (0.33, 0.61, −0.24) to Γ. The least direct gap is 1.16 eV, at Γ. Here k is in the reciprocal axes of the conventional cell."]}, "run_times": {"this_calculation": ["PBE+D3 single point, 3 runs (10 atoms): from 3 s (3×3×3 k-mesh, light settings) to 7 s (45 k-points, spin-polarised) on 4 vCPUs, summing to 15 s.", "PBE+D3 relaxation (10 atoms, 45 k-points, 9 steps): 12 s on 4 vCPUs (Intel Xeon).", "PBE+D3 relaxation (10 atoms, 180 k-points, 2 steps): 13 s on 16 vCPUs (Intel Xeon).", "PBE+D3 single point with band energies, 2 runs (10 atoms, 45 k-points): 5 s (bands at 20 k-points) and 8 s (bands at 69 k-points) on 4 vCPUs (Intel Xeon).", "s-dftd3, D3 dispersion energies at several volumes (10 atoms): 1 s on 4 vCPUs (Intel Xeon).", "Together these used 6.2 vCPU-minutes."]}}